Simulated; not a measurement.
{"formula": "Ca2InNbO6", "space_group": "P2_1/c", "property": "lattice thermal conductivity", "of": {"temperature_K": 300}, "method": {"name": "the phonons' Boltzmann equation with three-phonon, four-phonon and isotope scattering, and wave-like tunnelling between branches, on forces from r²SCAN", "program": "The DFT code, phono3py 4.13 and FourPhonon 1.3, with our own scripts for the force constants", "known_error": "In our test of r²SCAN near 300 K on 44 crystals that are bonded in three dimensions, it lay typically 13% above single crystals' measured values and 50% above polycrystals', and one in ten was off by a factor of 2."}, "notes": ["The crystal is taken as perfectly ordered, and any mixing of its elements on one kind of site, as in a solid solution, would usually lower the conductivity, and greatly if their masses differ widely.", "The conductivity is a mean over directions, for the perfect lattice as it is at 0 K, whether or not that survives to this temperature.", "The force constants were fitted to the forces in 70 randomly displaced supercells, with Born charges found by perturbation theory with r²SCAN.", "The strongest bonds set the cubic forces' share, which says little of a loosely held atom.", "The carriers' medians are weighted by the heat that each mode carries, and that of the free path needn't be the product of the other two. These medians follow whichever modes still carry the heat, so more scattering can raise them.", "Branches are counted from the lowest at each wavevector.", "The phonons' mesh has 315 wavevectors, and a listed mode's share of the heat is that of all its equivalent wavevectors together. The modes nearest Γ also stand for the longer waves that the mesh misses, so their shares, and those of the lowest frequencies, depend on the mesh.", "Tunnelling between branches is in the conductivity, and is left out of the shares of the heat and of the medians.", "An element's sites are numbered in the order in which the structure lists them.", "Wavevectors q are in the reciprocal axes of the conventional cell.", "The remaining notes are on the crystal's structure and ground state.", "In a wide-gap oxide of Ti, V, Nb, Ta, Mo or W, the gap in r²SCAN is typically 0 to 15% below the measured edge of absorption, by our tests."], "values": {"conductivity_W_per_m_K": 4.6, "conductivity_by_axis_W_per_m_K": {"a": 4.5, "b": 4.4, "c": 4.9}, "isotopically_pure_conductivity_W_per_m_K": 4.6, "conductivity_in_100_nm_grains_W_per_m_K": 3.3, "conductivity_by_axis_within_one_100_nm_grain_W_per_m_K": {"a": 3.3, "b": 3.2, "c": 3.5}, "frequency_below_which_heat_is_carried_in_100_nm_grains_cm-1": {"50%": 83, "90%": 253}, "percent_of_heat_by_the_lowest_three_branches_in_100_nm_grains": 63, "lattice_thermal_diffusivity_mm2_per_s": 1.7, "isochoric_heat_capacity_MJ_per_m3_K": 2.64, "heat_carriers": {"median_free_path_nm": 37, "median_speed_km_per_s": 3.5, "median_lifetime_ps": 7.2, "percent_of_heat_capacity_that_carries_half_the_heat": 0.45}, "frequency_below_which_heat_is_carried_cm-1": {"50%": 66, "90%": 199}, "percent_of_heat_by_frequency_cm-1": {"0 to 50": 25, "50 to 100": 48, "100 to 150": 11, "150 to 200": 6, "200 to 250": 3, "250 to 300": 2, "300 to 350": 1, "over 350": 4}, "percent_of_heat_by_branch": {"1": 26, "2": 22, "3": 26, "4": 3, "5": 2, "6": 1, "7 to 60": 20}, "modes_that_carry_the_most_heat": [{"branch": 3, "at": "q = (0, 1/7, 0)", "equivalent_wavevectors": 2, "frequency_cm-1": 63, "speed_km_per_s": 7.2, "lifetime_ps": 15, "percent_of_heat": 4.2}, {"branch": 3, "at": "q = (1/9, 0, −1/5)", "equivalent_wavevectors": 2, "frequency_cm-1": 54, "speed_km_per_s": 6.7, "lifetime_ps": 20, "percent_of_heat": 3.9}, {"branch": 3, "at": "q = (0, 0, 1/5)", "equivalent_wavevectors": 2, "frequency_cm-1": 61, "speed_km_per_s": 7.0, "lifetime_ps": 15, "percent_of_heat": 3.6}, {"branch": 3, "at": "q = (1/9, 0, 0)", "equivalent_wavevectors": 2, "frequency_cm-1": 58, "speed_km_per_s": 6.8, "lifetime_ps": 16, "percent_of_heat": 3.4}, {"branch": 3, "at": "q = (0, 1/7, 1/5)", "equivalent_wavevectors": 4, "frequency_cm-1": 86, "speed_km_per_s": 6.6, "lifetime_ps": 7.2, "percent_of_heat": 2.6}, {"branch": 1, "at": "q = (0, 0, 1/5)", "equivalent_wavevectors": 2, "frequency_cm-1": 32, "speed_km_per_s": 3.8, "lifetime_ps": 38, "percent_of_heat": 2.6}, {"branch": 3, "at": "q = (1/9, 1/7, 0)", "equivalent_wavevectors": 4, "frequency_cm-1": 83, "speed_km_per_s": 6.5, "lifetime_ps": 7.0, "percent_of_heat": 2.4}, {"branch": 3, "at": "q = (1/9, 1/7, −1/5)", "equivalent_wavevectors": 4, "frequency_cm-1": 82, "speed_km_per_s": 6.8, "lifetime_ps": 6.0, "percent_of_heat": 2.3}], "heat_capacity_weighted_anharmonic_linewidth_percent_of_frequency": 2.6, "cubic_forces_at_classical_thermal_displacements_percent_of_harmonic": 16, "four_phonon_percent_of_heat_carrying_phonons_scattering": 11, "tunnelling_percent_of_conductivity": 13}, "structure": {"cell": {"a": 5.512, "b": 5.722, "c": 9.634, "beta": 124.74}, "sites": [["Ca", "4e", 0.2327, 0.0552, 0.7473], ["In", "2a", 0, 0, 0], ["Nb", "2d", 0.5, 0, 0.5], ["O", "4e", 0.1564, 0.1897, 0.4486], ["O", "4e", 0.2547, 0.7123, 0.4403], ["O", "4e", 0.3669, 0.0407, 0.2609]], "relaxed_in": "r²SCAN", "starting_structure": "a calculated one from the Open Quantum Materials Database"}, "ground_state": {"method": "r²SCAN", "program": "dft", "energy_above_hull_meV_per_atom": 0, "magnetic_order": "none"}, "notes_on_the_results": {"notes": ["The conductivity would be 12% higher without four-phonon scattering, and unchanged in the relaxation-time approximation.", "Our own correction for the longest sound waves, which phono3py's mesh samples poorly, gives 17% of the conductivity.", "The grains' walls are taken to scatter every phonon. The conductivity in grains includes 0.61 W/(m K) of tunnelling, which was calculated again with the walls' scattering added to the modes' widths. The values by axis within one grain include tunnelling.", "Tunnelling isn't calculated again for the mean values without four-phonon scattering and with one isotope of each element, but is held at 0.61 W/(m K).", "By the fitted force constants, the lowest optical mode at Γ is 97 cm⁻¹, with 29% of its kinetic energy on Nb, 29% on In, 29% on O (16% on O1 and 11% on O2) and 13% on Ca; and the lowest mode of the waves that double the cell, at q = (0, 0, 1/2), is 72 cm⁻¹, moving the atoms mostly along a, with 34% of its kinetic energy on In, 24% on Nb, 23% on O and 18% on Ca. A mode can be low because its atoms are heavy, so these shares needn't show which atom is held most loosely.", "A separate calculation of its harmonic spectrum, by frozen waves, found no imaginary mode at its own wavevectors."]}, "run_times": {"this_property": ["Drawing of randomly displaced supercells: 2 s on 4 vCPUs (Intel Xeon).", "r²SCAN single point, 74 runs: from 7 s (60 atoms, 2×2×2 k-mesh) to 44 s (80 atoms, 2×2×2 k-mesh) on 16 vCPUs (AMD EPYC), summing to 15 min.", "r²SCAN DFPT permittivity and Born charges with their ground state (20 atoms, 36 k-points, further k-points of its own for the field's response): 17 s on 16 vCPUs (AMD EPYC).", "phono3py and FourPhonon, phonon Boltzmann transport with three-phonon scattering and randomly sampled four-phonon processes, after a fit of force constants to given forces (20 atoms, 315 three-phonon q-points): 4.8 min on 16 vCPUs (AMD EPYC).", "Together these used 5.3 vCPU-hours."]}}